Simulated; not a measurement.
{"formula": "Zr2Au3", "space_group": "I4/mmm", "property": "Mössbauer parameters", "of": {"nucleus": "197Au"}, "method": {"name": "r²SCAN", "program": "dft", "known_error": "Those of linear gold(I) were 11 to 38% too small, and those of square-planar gold(III) up to 1.9 mm/s off, most of all where the measured one is near zero. These runs use the DFT code's usual PAW data, as the ground state did."}, "notes": ["The hyperfine field rests on the calculated magnetic order, leaves out its orbital and dipolar parts, which can be as large, and isn't given as a value. It has hardly been tested at this nucleus, and may be several times off.", "Spin–orbit coupling is left out, which can move the gradients at and beside Au. In our tests it moved some heavy elements' by next to nothing, and Bi's in Bi₂Se₃ by over half.", "The gradients are those of the magnetic state, whose order, uneven filling of the orbitals or slight distortion can give a site a gradient or an asymmetry that the structure's symmetry forbids.", "The line was fitted to shifts from −1.47 to +2.45 mm/s, so one outside that range may be further off."], "caution": "Some of these results are doubtful; see the notes after them.", "values": {"sites": {"Au1": {"isomer_shift_mm_per_s": null, "quadrupole_splitting_mm_per_s": -0.24, "Vzz_1e21_V_per_m2": -2.26, "asymmetry": 0, "Vzz_axis": "along c (towards a neighbouring Au)", "contact_hyperfine_field_T": null}, "Au2": {"isomer_shift_mm_per_s": null, "quadrupole_splitting_mm_per_s": -0.86, "Vzz_1e21_V_per_m2": -8.07, "asymmetry": 0, "Vzz_axis": "along c (along its bonds to Au and Zr)", "contact_hyperfine_field_T": null}}}, "structure": {"cell": {"a": 3.533, "c": 15.464}, "sites": [["Zr", "4e", 0, 0, 0.393], ["Au", "2a", 0, 0, 0], ["Au", "4e", 0, 0, 0.2008]], "relaxed_in": "r²SCAN", "starting_structure": "a calculated one from the Alexandria database"}, "ground_state": {"method": "r²SCAN", "program": "dft", "energy_above_hull_meV_per_atom": 64, "magnetic_order": "antiferromagnetic", "kind_of_order_is_decided_in_this_method": false}, "notes_on_the_results": {"notes": ["The parameters are for atoms at rest. Velocities are for the γ ray of 77.3 keV. The splitting has the sign of eQVzz, for the ground level's tabulated quadrupole moment Q of +547 mb (Stone, IAEA, INDC(NDS)-0833, 2021). A site's number counts its element's sites in the structure's order.", "At Au1 the isomer shift comes out as +4.44 mm/s.", "At Au1, a coarser mesh of k-points changes the quadrupole splitting by 0.03 mm/s.", "At Au1 the calculation gives a contact hyperfine field of size 30.1 T.", "At Au2 the isomer shift comes out as +4.93 mm/s.", "At Au2 the calculation gives a contact hyperfine field of size 15.1 T.", "By Löwdin's projections in the DFT code, Au1's d orbitals hold 9.57 electrons, and dxy + dx²−y² − (dxz + dyz)/2 − dz² is −0.04, with z along the axis of Vzz; Au2's d orbitals hold 9.56 electrons, and dxy + dx²−y² − (dxz + dyz)/2 − dz² is +0.04, with z along the axis of Vzz. These counts move charge from anions to cations, so they compare only between sites with like neighbours, and to about 0.03 electron. A positive imbalance makes Vzz more positive, but uneven p orbitals, which aren't counted, often outweigh it.", "The isomer shift is against a source in Pt, from the density at the nucleus by a straight line that is fitted to the measured shifts of 12 sites. It misses those by nearly a fifth of their range, so the shift isn't given as a value.", "The remaining notes are on the crystal's structure and ground state.", "The magnetic order is undecided, since the lowest states are too close to rank with confidence. DFT often gives a metal weak moments that the real one lacks, so this one's may not be real."]}, "run_times": {"this_property": ["r²SCAN single point with electric field gradients (10 atoms, 2,166 k-points, spin-polarised): 2.1 min on 16 vCPUs (Intel Xeon).", "r²SCAN single point with electric field gradients on a coarser k-mesh as a check (10 atoms, 972 k-points, spin-polarised): 5.6 min on 4 vCPUs (Intel Xeon).", "r²SCAN single point (10 atoms, 512 k-points, spin-polarised): 52 s on 16 vCPUs (Intel Xeon).", "Together these used 70 vCPU-minutes."]}}